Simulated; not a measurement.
{"formula": "BaAu2Al3", "space_group": "C2/m", "property": "electric field gradients and quadrupole couplings", "method": {"name": "r²SCAN", "program": "dft", "known_error": "These runs use's own PAW data, which differ from the ground state's."}, "notes": ["The gradients are for atoms at rest. Vzz is the tensor's principal value of largest size. A coupling is the size of eQVzz/h, for the isotope's tabulated quadrupole moment Q (Stone, IAEA, INDC(NDS)-0833, 2021). A site's number counts its element's sites in the structure's order.", "Spin–orbit coupling is left out, which can move the gradients at and beside Au. In our tests it moved some heavy elements' by next to nothing, and Bi's in Bi₂Se₃ by over half."], "caution": "Some of these results are doubtful; see the notes after them.", "values": {"sites": {"Ba": {"Vzz_1e21_V_per_m2": -4.86, "asymmetry": 0.59, "isotope": "137Ba", "quadrupole_coupling_size_MHz": 27.7, "highest_NQR_line_MHz": 14.6}, "Au1": {"Vzz_1e21_V_per_m2": -10.4, "asymmetry": 0.78, "Vzz_axis": "along b", "isotope": "197Au", "quadrupole_coupling_size_MHz": 138, "highest_NQR_line_MHz": 75.7}, "Au2": {"Vzz_1e21_V_per_m2": -11.4, "asymmetry": 0.54, "Vzz_axis": "along a", "isotope": "197Au", "quadrupole_coupling_size_MHz": 150, "highest_NQR_line_MHz": 78.8}, "Al1": {"Vzz_1e21_V_per_m2": 2.09, "asymmetry": 0.42, "isotope": "27Al", "quadrupole_coupling_size_MHz": 7.39, "highest_NQR_line_MHz": 2.15}, "Al2": {"Vzz_1e21_V_per_m2": -0.93, "asymmetry": 0.62, "isotope": "27Al", "quadrupole_coupling_size_MHz": 3.29, "highest_NQR_line_MHz": 0.927}, "Al3": {"Vzz_1e21_V_per_m2": 2.95, "asymmetry": 0.61, "isotope": "27Al", "quadrupole_coupling_size_MHz": 10.5, "highest_NQR_line_MHz": 2.95}}}, "structure": {"cell": {"a": 16.455, "b": 4.318, "c": 8.231, "beta": 113.68}, "sites": [["Ba", "4i", 0.1521, 0, 0.0708], ["Au", "4i", 0.1784, 0, 0.6291], ["Au", "4i", 0.4794, 0, 0.8084], ["Al", "4i", 0.0281, 0, 0.3601], ["Al", "4i", 0.3174, 0, 0.5615], ["Al", "4i", 0.4062, 0, 0.3362]], "relaxed_in": "r²SCAN", "starting_structure": "a calculated one from the Alexandria database"}, "ground_state": {"method": "r²SCAN", "program": "dft", "energy_above_hull_meV_per_atom": 57, "magnetic_order": "none"}, "notes_on_the_results": {"notes": ["At Au1, a coarser mesh of k-points changes the gradient by 6%.", "At Au2, a coarser mesh of k-points changes the gradient by 5%.", "By Löwdin's projections in the DFT code, Au1's d orbitals hold 9.55 electrons, and dxy + dx²−y² − (dxz + dyz)/2 − dz² is +0.03, with z along the axis of Vzz; Au2's d orbitals hold 9.59 electrons, and dxy + dx²−y² − (dxz + dyz)/2 − dz² is +0.02, with z along the axis of Vzz. These counts move charge from anions to cations, so they compare only between sites with like neighbours, and to about 0.03 electron. A positive imbalance makes Vzz more positive, but uneven p orbitals, which aren't counted, often outweigh it.", "The gradient at Au1 and Au2 is less sure than the known error says. Those of linear gold(I) were 11 to 38% too small, and those of square-planar gold(III) up to 1.9 mm/s off, most of all where the measured one is near zero.", "At Ba, Al1, Al2 and Al3, a coarser mesh of k-points may change the gradient by up to a quarter, or by 0.04 × 10²¹ V/m² where it is small."]}, "run_times": {"this_property": ["r²SCAN single point with electric field gradients (12 atoms, 864 k-points): 39 s on 4 vCPUs (AMD EPYC).", "r²SCAN single point with electric field gradients on a coarser k-mesh as a check (12 atoms, 384 k-points): 87 s on 4 vCPUs (Intel Xeon).", "r²SCAN single point (12 atoms, 384 k-points): 11 s on 16 vCPUs (AMD EPYC).", "Together these used 11 vCPU-minutes."]}}